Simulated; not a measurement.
{"formula": "Zn3TeO6", "space_group": "C2/c", "property": "band gap under pressure", "method": {"name": "r²SCAN, from cells of slightly less and more volume with the shape and atoms relaxed, at 0 K", "program": "dft", "known_error": "In our tests of r²SCAN on nine mostly stiff crystals without moments, the gap's dE/d ln V was on average 1.0 eV from the measured one and its dE/dP 7 meV per GPa, though a soft crystal's error per GPa can be many times that."}, "notes": ["The slopes leave out spin–orbit coupling, which can change them.", "The remaining notes are on the crystal's structure and ground state.", "A crystal with this formula and space group has been made, but this one began from another, predicted structure, and needn't have the same arrangement of atoms.", "The gap of an oxide of Zn, Cd, In or tetravalent Sn in r²SCAN is often half the real one."], "values": {"gap_slope_with_pressure_meV_per_GPa": 31.5, "gap_slope_with_log_volume_eV": -4.78, "least_direct_gap_slope_with_log_volume_eV": -4.34, "hydrostatic_bulk_modulus_GPa": 152}, "structure": {"cell": {"a": 9.657, "b": 8.991, "c": 5.336, "beta": 97.38}, "sites": [["Zn", "4e", 0, 0.0864, 0.25], ["Zn", "8f", 0.185, 0.4028, 0.2981], ["Te", "4e", 0, 0.7377, 0.25], ["O", "8f", 0.1044, 0.2472, 0.0784], ["O", "8f", 0.1108, 0.0985, 0.6295], ["O", "8f", 0.1254, 0.4064, 0.6382]], "relaxed_in": "r²SCAN", "starting_structure": "a guess, made by putting other elements into another crystal's structure, and relaxing or resizing it with learned potentials"}, "ground_state": {"method": "r²SCAN", "program": "dft", "energy_above_hull_meV_per_atom": 0, "band_gap_eV": 1.96, "band_gap_with_spin_orbit_eV": 1.96, "magnetic_order": "none"}, "notes_on_the_results": {"notes": ["With 2% less and more volume (steps of 0.02 in ln V), and the shape and atoms relaxed, the pressure changes by +3.16 and −2.91 GPa, which is a bulk modulus of 152 GPa. Each 1% of volume changes a by 0.41%, b by 0.28% and c by 0.30%, and the angles too.", "The r²SCAN gap changes by +96 meV when squeezed and by −95 meV when stretched, so dE/d ln V is −4.78 eV and dE/dP is 31.5 meV per GPa.", "The least direct gap changes by +87 meV when squeezed and by −87 meV when stretched, so its dE/d ln V is −4.34 eV and its dE/dP is 28.6 meV per GPa.", "The remaining notes are on the crystal's structure and ground state.", "Another structure of this formula, a measured one (COD 2211529) in space group C2/c too but with its atoms arranged differently, lies 6 meV per atom above the crystal."]}, "run_times": {"this_property": ["r²SCAN relaxation in a fixed cell, 7 runs (20 atoms, 180 k-points): from 13 s (2 steps) to 23 s (5 steps) on 16 vCPUs (AMD EPYC), summing to 2.1 min.", "r²SCAN single point with band energies, 3 runs (20 atoms, 48 k-points, bands at 58 k-points): 7 to 8 s each on 16 vCPUs (AMD EPYC), summing to 23 s.", "Together these used 40 vCPU-minutes."]}}